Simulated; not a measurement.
{"formula": "UBr2Cl2", "space_group": "C2/m", "property": "one free layer's structure and bands, and the energy to peel it off the crystal", "method": {"name": "r²SCAN+rVV10, with HSE06 for the gap that is marked so", "program": "dft", "known_error": "Layers with moments or a Hubbard U are all but untested against measurement, and in our tests of r²SCAN+rVV10 on others its exfoliation energies lay within the wide scatter of measurements for three crystals and 35% under the one measurement for a fourth, the gaps of 11 monolayers were on average a fifth narrower than tunnelling spectra give on a substrate (which itself narrows them), and the ionisation energies of three dichalcogenides were within 0.15 eV of the usual values on a substrate, so that with the narrow gaps their affinities came out 0.4 to 0.6 eV too large, while wide-gap BN's ionisation energy was 1.5 eV too small. Those tests were all without HSE06."}, "notes": ["Here k is in the reciprocal vectors of the layer's cell.", "The f electrons may fill other orbitals in each run in HSE06 or with spin–orbit coupling, which isn't checked, so those gaps are less sure.", "The layer's other figures leave out spin–orbit coupling.", "The free layer keeps the order of spins that it has within the crystal, though the crystal as a whole is antiferromagnetic, and no other was tried.", "The shortest contact between the crystal's layers is Br–Br.", "The layer was relaxed with about 14 Å of vacuum between its images, keeping its symmetry, and wasn't tested for distortions or unstable vibrations. Its cell is converged to about 0.3% by its stress, with any steps made between relaxations in fixed cells.", "The space group and the ground state are the bulk crystal's, as are the sizes of the errors in the later notes, though their warnings about the method hold for the layer too.", "The remaining notes are on the crystal's structure and ground state.", "A partly filled 5f shell has several states in r²SCAN, and a calculation can end in one that is up to 0.1 eV per atom above the lowest, with another gap and another ranking of the magnetic orders.", "The ground state's moments on uranium are the spins alone, without the orbital moments that spin–orbit coupling brings. The real moments on uranium, and their order, may be quite different, or they may vanish.", "r²SCAN puts the filled 5f levels of uranium too high and the empty ones too low, so the real gap may be much wider than r²SCAN's, as it was by 1.5 to 2 eV in our tests of three dioxides.", "With spin–orbit coupling a gap in r²SCAN+rVV10 is usually too narrow, so it needn't be nearer the real one than the gap without.", "r²SCAN+rVV10 can choose the wrong magnetic order, or give one to a crystal that really has none."], "caution": "Some of these results are doubtful; see the notes after them.", "structure": {"free_layer": {"layer_group_in_its_standard_setting": "c2/m11", "cell": {"a": 6.843, "b": 6.843, "gamma": 104.48}, "columns": ["element", "x", "y", "height_Å", "moment_within_its_sphere_μB"], "atoms": [["U", 0.7973, 0.2027, -0.455, 1.92], ["U", 0.2027, 0.7973, 0.455, 1.92], ["Br", 0.6523, 0.3477, -2.586, -0.06], ["Br", 0.0478, 0.9522, -1.797, -0.04], ["Br", 0.9522, 0.0478, 1.797, -0.04], ["Br", 0.3477, 0.6523, 2.586, -0.06], ["Cl", 0.1643, 0.452, -1.034, -0.02], ["Cl", 0.548, 0.8357, -1.034, -0.02], ["Cl", 0.452, 0.1643, 1.034, -0.02], ["Cl", 0.8357, 0.548, 1.034, -0.02]], "relaxed_in": "r²SCAN+rVV10"}, "bulk_crystal": {"cell": {"a": 10.809, "b": 8.36, "c": 6.999, "beta": 93.23}, "sites": [["U", "4i", 0.2012, 0, 0.4342], ["Br", "4i", 0.0576, 0, 0.7558], ["Br", "4i", 0.3397, 0, 0.1336], ["Cl", "8j", 0.1387, 0.3077, 0.3504]], "relaxed_in": "r²SCAN+rVV10", "starting_structure": "a calculated one, made by putting other elements into a structure from the Materials Project or the Crystallography Open Database and relaxing it with the learned potential PET-OMat"}}, "values": {"exfoliation_energy_meV_per_Å2": 10.8, "exfoliation_energy_meV_per_atom": 49, "layer_band_gap_eV": 0.92, "layer_gap_is_direct": null, "layer_least_direct_gap_within_one_spin_eV": 0.95, "layer_least_direct_gap_at": "Γ", "layer_band_gap_hse06_eV": 2.96, "layer_band_gap_with_spin_orbit_eV": 0.78, "layer_ionisation_energy_eV": 6.46, "layer_electron_affinity_eV": 5.55, "layer_magnetic_order": "ferromagnetic", "layer_net_moment_μB_per_formula_unit": 2.0, "layer_thickness_between_outermost_nuclei_Å": 5.17, "layer_strain_when_freed_percent": {"least": 0.1, "greatest": 0.3}, "layer_spacing_in_the_crystal_Å": 6.99, "shortest_contact_between_layers_Å": 3.7}, "ground_state": {"method": "r²SCAN+rVV10", "program": "dft", "energy_above_hull_meV_per_atom": 6, "magnetic_order": "antiferromagnetic", "kind_of_order_is_decided_in_this_method": false}, "notes_on_the_results": {"notes": ["The layer's gap comes out indirect, with its valence top at a point near k = (0.18, 0.18) and its conduction bottom at Γ, but by under 0.1 eV, too little for the method to settle.", "In HSE06, by the DFT code, at the same positions and without spin–orbit coupling, the layer's gap is 2.96 eV. The crystal's gap in HSE06 is 2.96 eV.", "In the DFT code's r²SCAN+rVV10, the layer's gap is 0.78 eV with spin–orbit coupling and 0.92 eV without. The run with the coupling was started with the spins along the layer's normal.", "The layer keeps about the crystal's gap, which suggests that its f electrons fill the same orbitals. If they don't, the exfoliation energy may be far off.", "The remaining notes are on the crystal's structure and ground state.", "The magnetic order is undecided, since the lowest states are too close to rank with confidence.", "The gap depends on the order: in r²SCAN+rVV10 and on the same k-points, another state, with a net moment of 2.0 μB per formula unit, has a gap that is 0.07 eV narrower."]}, "run_times": {"this_property": ["r²SCAN+rVV10 single point, 12 runs (spin-polarised): from 21 s (10 atoms, 25 k-points, cell with vacuum) to 2.4 min (20 atoms, 75 k-points) on 16 vCPUs, summing to 13 min.", "r²SCAN+rVV10 relaxation in a fixed cell, 4 runs (10 atoms, 25 k-points, spin-polarised, cell with vacuum): from 17 s to 38 s (both of those: 5 steps) on 16 vCPUs, summing to 1.9 min.", "r²SCAN+rVV10 single point with band energies, 5 runs (10 atoms, spin-polarised, cell with vacuum): from 24 s (16 k-points, bands at 17 k-points) to 85 s (25 k-points, bands at 46 k-points) on 16 vCPUs (Intel Xeon), summing to 4.1 min.", "HSE06 single point with band energies, 4 runs (bands at 2 k-points, spin-polarised): from 5.0 min to 7.0 min (both of those: 20 atoms, 16 k-points) on 32 vCPUs (Intel Xeon), summing to 25 min.", "PBEsol+U single point, 4 runs (9 k-points, spin-polarised): from 33 s to 86 s (both of those: 20 atoms) on 4 vCPUs (Intel Xeon), summing to 3.7 min.", "PBEsol+U search for the lowest filling of the orbitals, 2 runs (9 k-points, spin-polarised, light settings): 2.3 min (10 atoms, cell with vacuum) and 3.8 min (20 atoms) on 4 vCPUs (Intel Xeon).", "r²SCAN+rVV10+SOC single point with band energies, 2 runs (10 atoms, 16 k-points, cell with vacuum): 45 s (bands at 17 k-points) and 58 s (with a search for the band edges over many further k-points) on 16 vCPUs (Intel Xeon).", "Together these used 19 vCPU-hours."]}}